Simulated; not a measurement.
{"formula": "Np3O8F2", "space_group": "P-1", "property": "effective masses", "method": {"name": "r²SCAN+rVV10 without spin–orbit coupling or phonons, as the bare bands' conductivity masses, averaged over each edge's carriers at 300 K", "program": "The DFT code and BoltzTraP2 26.3.1"}, "notes": ["A carrier's mass is the harmonic mean over directions.", "The distance to the next band is the least at one k-point, among the states within 0.1 eV of the edge.", "A density-of-states mass is that of one band with both spins which would hold as many carriers.", "The moments are held in their order, which a real crystal may have lost at 300 K. Another order, even of nearly the same energy, can halve or double a heavy mass.", "Values are capped at 50 mₑ. A heavier mass is only rough, and the interpolation's noise can make it far too light.", "In reality an actinide's 5f bands are much changed by spin–orbit coupling and by correlation, which are left out, so the figures for any edge that is made of them are only a rough guide.", "Coordinates of k are in the reciprocal axes of the conventional cell.", "The remaining notes are on the crystal's structure and ground state.", "A partly filled 5f shell has several states in r²SCAN, and a calculation can end in one that is up to 0.1 eV per atom above the lowest, with another gap and another ranking of the magnetic orders.", "The ground state's moments on neptunium are the spins alone, without the orbital moments that spin–orbit coupling brings. The real moments on neptunium, and their order, may be quite different, or they may vanish.", "r²SCAN puts the filled 5f levels of neptunium too high and the empty ones too low, so the real gap may be much wider than r²SCAN's, as it was by 1.5 to 2 eV in our tests of three dioxides.", "With spin–orbit coupling a gap in r²SCAN+rVV10 is usually too narrow, so it needn't be nearer the real one than the gap without.", "r²SCAN+rVV10 can choose the wrong magnetic order, or give one to a crystal that really has none."], "caution": "Some of these results are doubtful; see the notes after them.", "structure": {"cell": {"a": 6.185, "b": 6.271, "c": 6.019, "alpha": 89.81, "beta": 74.62, "gamma": 68.79}, "sites": [["Np", "1a", 0, 0, 0], ["Np", "2i", 0.3326, 0.409, 0.2205], ["O", "2i", 0.0487, 0.729, 0.1632], ["O", "2i", 0.2395, 0.4776, 0.522], ["O", "2i", 0.3269, 0.8515, 0.7763], ["O", "2i", 0.4399, 0.3531, 0.9048], ["F", "2i", 0.1683, 0.1422, 0.2253]], "relaxed_in": "r²SCAN+rVV10", "starting_structure": "a calculated one from the Alexandria database"}, "values": {"electron_mass_mₑ": 9.9, "electron_masses_by_direction_mₑ": {"at 5° from [1−10]": 4.4, "at 6° from [110]": 15, "at 4° from the normal to the ab plane": "over 50"}, "electron_mass_within_layers_mₑ": 6.8, "electron_density_of_states_mass_mₑ": 11, "effective_density_of_conduction_states_at_300_K_per_cm3": 9.1e+20, "conduction_bottom_at": "zone-boundary point k = (0, 0, 0.5)", "distance_to_the_next_conduction_band_of_its_spin_eV": 0.0, "distance_to_the_conduction_bottom_of_the_other_spin_eV": 0.29, "hole_mass_mₑ": "over 50", "hole_masses_by_direction_mₑ": {"at 11° from the normal to the bc plane": "over 50", "at 22° from [1−11]": "over 50", "at 18° from [011]": "over 50"}, "hole_mass_within_layers_mₑ": "over 50", "hole_density_of_states_mass_mₑ": 38, "effective_density_of_valence_states_at_300_K_per_cm3": 5.9e+21, "valence_top_at": "zone-boundary point k = (0.5, 0.5, 0)", "distance_to_the_next_valence_band_of_its_spin_eV": 0.05, "distance_to_the_valence_top_of_the_other_spin_eV": 0.01}, "ground_state": {"method": "r²SCAN+rVV10", "program": "dft", "energy_above_hull_meV_per_atom": 73, "magnetic_order": "ferrimagnetic", "kind_of_order_is_decided_in_this_method": false}, "notes_on_the_results": {"notes": ["Electrons, whose edge lies at the zone-boundary point k = (0, 0, 0.5): 4.40 mₑ at 5° from [1−10], 15.3 at 6° from [110] and 97 at 4° from the normal to the ab plane, with a harmonic mean of 9.90. Within the layers the mass runs from 4.40 mₑ at 5° from [1−10] to 15.4 at 4° from [110], with a harmonic mean of 6.84. Their density-of-states mass, that of one band with both spins which would hold as many carriers as all their valleys do, is 11.0 mₑ. At the edge's own wavevector, the next band of its spin lies 0.11 eV higher. Among the states within 0.1 eV of the edge, that vertical distance falls to zero. The other spin's edge lies about 0.29 eV higher.", "The valence band comes within 0.02 eV of its top at the zone-boundary point k = (0, 0, 0.5) too.", "Holes, whose edge lies at the zone-boundary point k = (0.5, 0.5, 0): 220 mₑ at 11° from the normal to the bc plane, 420 at 22° from [1−11] and 950 at 18° from [011], with a harmonic mean of 380. Within the layers the mass runs from 250 mₑ at 17° from the normal to the bc plane to 750 at 2° from b, with a harmonic mean of 370. Their band comes within 0.02 eV of that edge at the zone-boundary point k = (0, 0, 0.5), where the gap counts as direct. Their density-of-states mass, that of one band with both spins which would hold as many carriers as all their valleys do, is 38.0 mₑ. At the edge's own wavevector, the next band of its spin lies 0.10 eV lower. Among the states within 0.1 eV of the edge, that vertical distance falls to about 0.05 eV. The other spin's edge lies about 0.01 eV lower.", "HSE06 puts the valence top at zone-boundary point k = (0.5, 0.5, 0.5), so the holes' masses may differ from these.", "The gap of these bands, 1.29 eV, is well under HSE06's, 3.36, so their edges may be other states than the real ones, or have other shapes.", "The remaining notes are on the crystal's structure and ground state.", "The crystal's relaxation moved far from the starting structure.", "The magnetic order is undecided, since the lowest states are too close to rank with confidence."], "on_the_method": {"known_error": "We have no test on magnets or on bands as narrow as its electrons' and holes', whose masses depend strongly on the functional, and whose real carriers often hop as small polarons."}}, "run_times": {"this_property": ["r²SCAN+rVV10 single point with band energies, 6 runs (13 atoms, 216 k-points, spin-polarised): from 37 s (bands at 2 k-points) to 2.2 min (bands at 212 k-points) on 16 vCPUs, summing to 7.5 min.", "BoltzTraP2, band interpolation and Boltzmann transport (13 atoms, 13 bands, 617 irreducible k-points): 22 s on 4 vCPUs (AMD EPYC).", "Together these used 2.0 vCPU-hours."]}}